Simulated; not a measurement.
{"property": "how strain changes a hop's barrier", "host": "polar Hf0.5Zr0.5O2 with its cations ordered", "formula": "HfZrO4", "defect": "an interstitial Ti", "symbol": "Ti_i", "method": "Plane-wave PAW DFT, in a supercell of 144 sites with one k-point away from Γ, Gaussian smearing of 0.01 eV and no symmetry, at 0 K and without vibrations, dispersion or spin–orbit coupling. The starts are the lowest form and the highest saddle of the lowest path for long-range travel that a search with elastic bands had found in r²SCAN, without strain and with an older build. r²SCAN relaxed the atoms to 0.005 eV/Å without strain, and to 0.01 at each strain of the series. The saddle, to twice those forces, came from a minimum-mode search that tested its curvature and order once but not its ends, and was mostly followed by relaxations across that mode and our own Newton steps along it. HSE06 and PBEsol each moved the atoms again, without strain. Each method has its own lattice and elastic constants, and its cutoff's middle is 570 eV in r²SCAN, 510 eV in HSE06 and 510 eV in PBEsol. Each relaxed cell was searched for lower electronic states, with an open shell's net spin held. A strained one starts from the unstrained structure and magnetic order, so another form may come lower under strain. Dipoles come from the stress less the perfect supercell's, averaged over the defect's own symmetry. Charged formation energies have Kumagai and Oba's correction, with r²SCAN's static permittivity and its slope in the strain. Their dipoles take the band edge's own slope, in place of the program's estimated offset. A barrier is a plain difference of energies.", "known_error": "This kind missed its check against measurements. The main methods missed five measured migration volumes, all small, by 93% of their mean size on average. Only one was in a host with a gap, germanium, where r²SCAN has the right sign but over twice the size. No saddle's anisotropy was checked. A migration volume can depend on the supercell's size, mostly in oxides and Ge. In r²SCAN a larger supercell changed 13 of 77 migration volumes by over 10% and 0.5 Å³, with a median of 19% among those. Ten of them were among the 32 in oxides, and two among the five in Ge.", "definitions": "Strain and stress are positive in tension. The conventional cell's a lies along x and its b in the plane of x and y, and tensors are listed as xx, yy, zz, yz, xz and xy. The elastic dipole is minus the formation energy's slope in the strain, with the atoms' chemical potentials fixed. The relaxation volume is that energy's slope in the pressure, where 1 Å³ is 6.24 meV/GPa. It's the crystal's change of volume at a fixed number of sites. An atom's listed neighbours are only its nearest, and may leave out bonds that are over about a tenth longer. A charged defect's values depend on where its electrons go, and have the Fermi level tied to the valence band's top unless they name the conduction band. Where a strain splits either edge, dipoles and slopes take its mean. The barrier is the saddle's energy over the lowest form's, which needn't lie beside it, and leaves out the defect's formation. The migration dipole is the saddle's less the mean over the lowest form's orientations, and a positive migration volume means that pressure raises the barrier. Under biaxial strain the crystal is a film on the named plane with a free face, and under uniaxial stress a bar along the named direction with free sides, both by linear elasticity.", "notes": ["In the search its energy depended noticeably on the supercell's size.", "By the search, a change of spin on the way could lower the barrier.", "Another saddle on the path lay within 0.15 eV of this one, and could become the highest under strain.", "Another form lay within 0.15 eV of the lowest, and could fall below it under strain.", "This charge needn't be the stable one at a given Fermi level.", "Without strain, one such path runs only along one line, or any equivalent one, and the search found none as low that spreads further.", "All the methods share a supercell and k-point that needn't have the host's symmetry. Where an unpaired electron has nearly equal orbitals to choose from, that can pick one or turn the dipole."], "host_crystal": {"space_group": "Pc", "a_b_c_Å": {"r²SCAN": [5.265, 5.051, 5.078], "HSE06": [5.256, 5.046, 5.072], "PBEsol": [5.242, 5.034, 5.056]}, "β_in_r²SCAN_degrees": 90.2, "volume_per_atom_Å3": {"r²SCAN": 11.25, "HSE06": 11.21, "PBEsol": 11.12}, "bulk_modulus_GPa": {"r²SCAN": 214, "HSE06": 215, "PBEsol": 215}, "elastic_constants_in_r²SCAN_GPa": {"C11": 374, "C12": 143, "C13": 108, "C15": -1, "C22": 404, "C23": 130, "C25": 3, "C33": 395, "C35": 2, "C44": 92, "C46": -2, "C55": 89, "C66": 130}, "band_gap_eV": {"r²SCAN": 4.47, "HSE06": 5.63, "PBEsol": 3.93}, "gap_under_pressure_meV_per_GPa": {"r²SCAN": 13.0, "HSE06": 10.9, "PBEsol": 14.0}}, "lowest_form": {"charge": 2, "net_spin_μB": 2, "structure_in_r²SCAN": {"point_group_within_0.04_Å": "1", "in_words": "One Ti lies between the sites, with 6 O at 1.93 to 2.19 Å, 2 Hf at 2.63 to 2.74 Å and 1 Zr at 2.65 Å. The host's other largest moves are O by 0.36 Å. The largest moments, in μB, are 1.13 on Ti, 0.19 on Zr and 0.16 on Hf.", "nearest_atoms_Å": ["Ti 0.00 0.00 0.00", "O -1.28 -0.93 -1.10", "O 0.19 -1.40 1.44", "O 1.16 1.32 1.00", "O 0.69 1.22 -1.48", "O 1.37 -1.37 -0.92", "O -1.42 1.39 0.91", "Hf 2.60 0.28 -0.23", "Zr -0.66 0.20 2.56", "Hf -0.31 -2.70 -0.31"]}, "Bader_charges_and_volumes_in_r²SCAN": "Ti +1.64 e and 7.8 Å³; the perfect host's Hf +2.73 e and 9.8 Å³; the perfect host's O -1.36 e and 12.0 Å³; the perfect host's Zr +2.70 e and 9.9 Å³", "elastic_dipole_eV": {"r²SCAN": [29.9, 19.0, 20.1, -0.2, -2.0, 1.2], "HSE06": [31.5, 18.9, 20.6, -0.3, -2.6, 1.2], "PBEsol": [26.6, 17.2, 18.9, -0.1, -1.7, 1.4]}, "relaxation_volume_Å3": {"r²SCAN": 17.4, "HSE06": 18.1, "PBEsol": 15.6}, "relaxation_volume_with_the_Fermi_level_at_the_conduction_band_Å3": {"r²SCAN": 21.6, "HSE06": 21.6, "PBEsol": 20.1}}, "saddle": {"charge": 2, "net_spin_μB": 2, "structure_in_r²SCAN": {"point_group_within_0.04_Å": "1", "in_words": "One Ti lies between the sites, with 4 O at 1.93 to 2.19 Å, 2 O at 2.35 to 2.48 Å, 1 Zr at 2.43 Å and 1 Hf at 2.50 Å. One O has 1 Ti at 1.93 Å, 1 Zr at 2.04 Å and 2 Hf at 2.16 Å, and lies 0.82 Å from a site of O, which in the perfect crystal has 4 neighbours at a mean 2.19 Å. The host's other largest moves are O by 0.71 Å, Zr by 0.68 Å, O by 0.45 Å and Hf by 0.40 Å. The largest moments, in μB, are 1.23 on Ti, 0.26 on Zr and 0.11 on Hf.", "nearest_atoms_Å": ["O 0.39 -0.86 -0.20", "Ti -0.39 0.86 0.20", "O -1.12 2.56 0.83", "Zr 0.96 -1.86 1.49", "O 1.50 1.54 0.68", "Hf -1.33 -1.76 -1.14", "Hf 1.54 0.54 -1.37", "O -2.24 -0.30 0.06", "O 0.28 2.21 -1.60", "Zr -2.19 0.92 1.83", "O -0.46 -0.29 2.39", "O -2.41 1.69 3.65"]}, "Bader_charges_and_volumes_in_r²SCAN": "Ti +1.61 e and 8.6 Å³; O -1.31 e and 9.9 Å³", "elastic_dipole_eV": {"r²SCAN": [37.4, 21.1, 21.1, 6.4, -17.6, -3.6], "HSE06": [39.4, 21.7, 22.5, 6.1, -18.7, -3.6], "PBEsol": [34.3, 18.6, 19.5, 6.1, -16.6, -3.6]}, "relaxation_volume_Å3": {"r²SCAN": 20.3, "HSE06": 21.6, "PBEsol": 18.1}, "relaxation_volume_with_the_Fermi_level_at_the_conduction_band_Å3": {"r²SCAN": 24.5, "HSE06": 25.1, "PBEsol": 22.6}}, "hop": {"largest_moves_between_its_ends": "Ti by (1.6, 0.0, 2.5) Å", "barrier_eV": {"r²SCAN": 2.93, "HSE06": 2.93, "PBEsol": 2.89}, "migration_dipole_eV": {"r²SCAN": [7.5, 2.2, 1.1, 6.4, -15.6, -3.6], "HSE06": [7.9, 2.9, 1.9, 6.1, -16.0, -3.6], "PBEsol": [7.8, 1.4, 0.7, 6.1, -14.8, -3.6]}, "migration_volume_Å3": {"r²SCAN": 2.9, "HSE06": 3.6, "PBEsol": 2.5}, "slopes_of_the_barrier": {"meV_per_%_of_biaxial_strain": {"(0 0 1)": {"r²SCAN": -90, "HSE06": -100, "PBEsol": -87}}, "meV_per_%_of_strain_under_uniaxial_stress": {"[1 0 0]": {"r²SCAN": -62, "HSE06": -66, "PBEsol": -68}}}, "classical_rates_with_an_assumed_prefactor_of_1e13_per_s": {"at_400_°C": {"log10_of_hops_per_s": {"r²SCAN": -9.0, "HSE06": -8.9, "PBEsol": -8.6}, "factor_at_1_GPa_of_pressure": {"r²SCAN": 0.73, "HSE06": 0.68, "PBEsol": 0.76}, "range_of_the_methods_in_decades": 0.4}}}, "agreement_of_the_methods": "Each of the defect's volumes and slopes has 3 methods. Of the 7 that aren't close to zero, they agree on every sign, and their range is a median 13% of the largest size.", "series_in_r²SCAN": {"hydrostatic_pressure": {"volume_change_%": [-1.5, 0.0, 1.5], "pressure_GPa": [3.35, 0.0, -3.07], "lowest_form": {"mean_distance_from_Ti_to_its_5_nearest_O_Å": [2.025, 2.029, 2.034]}, "saddle": {"mean_distance_from_Ti_to_its_3_nearest_O_Å": [1.979, 1.982, 1.983]}, "barrier_eV": [2.99, 2.935, 2.874]}, "biaxial_strain_on_(0 0 1)": {"strain_%": [-2.0, -1.0, 0.0, 1.0, 2.0], "stress_GPa": [-10.07, -4.84, 0.0, 4.34, 8.03], "volume_change_per_unit_strain": 1.4, "lowest_form": {"mean_distance_from_Ti_to_its_5_nearest_O_Å": [2.028, 2.028, 2.029, 2.033, 2.041]}, "saddle": {"mean_distance_from_Ti_to_its_3_nearest_O_Å": [1.987, 1.981, 1.982, 1.987, 1.992]}, "barrier_eV": [3.065, 3.017, 2.935, 2.845, 2.765]}, "uniaxial_stress_along_[1 0 0]": {"strain_%": [-1.0, 0.0, 1.0], "stress_GPa": [-3.23, 0.0, 3.01], "volume_change_per_unit_strain": 0.53, "lowest_form": {"mean_distance_from_Ti_to_its_5_nearest_O_Å": [2.032, 2.029, 2.028]}, "saddle": {"mean_distance_from_Ti_to_its_3_nearest_O_Å": [1.977, 1.982, 1.988]}, "barrier_eV": [2.998, 2.935, 2.876]}}, "run_times": ["r²SCAN relaxation and search for lower states of the perfect supercell, in the DFT code (144 atoms): 185 s on 8 vCPUs (AMD EPYC).", "r²SCAN relaxation and search for lower states, in the DFT code (145 atoms): 772 s on 8 vCPUs (Intel Xeon).", "r²SCAN relaxations and searches for lower states under strain of the perfect supercell, in the DFT code, 3 runs (144 atoms): 378 to 863 s each on 8 vCPUs (AMD EPYC).", "r²SCAN relaxations and searches for lower states under strain, in the DFT code (145 atoms): 6,630 s on 8 vCPUs (Intel Xeon).", "r²SCAN saddle search and search for lower states, in the DFT code (145 atoms): 4,529 s on 8 vCPUs (AMD EPYC).", "r²SCAN saddle searches and searches for lower states under strain, in the DFT code (145 atoms): 3,298 s on 8 vCPUs (Intel Xeon).", "HSE06 relaxation and search for lower states of the perfect supercell, in the DFT code (144 atoms): 38 s on one H100.", "HSE06 relaxation and search for lower states, in the DFT code (145 atoms): 56 s on one H200.", "HSE06 saddle search and search for lower states, in the DFT code (145 atoms): 53 s on one H200.", "PBEsol relaxation and search for lower states of the perfect supercell, in the DFT code (144 atoms): 92 s on 8 vCPUs (AMD EPYC).", "PBEsol relaxation and search for lower states, in the DFT code (145 atoms): 275 s on 8 vCPUs (Intel Xeon).", "PBEsol saddle search and search for lower states, in the DFT code (145 atoms): 263 s on 8 vCPUs (AMD EPYC)."]}